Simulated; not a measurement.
{"formula": "KNdTe4", "space_group": "P4/nbm", "property": "orbital make-up of the electronic states", "method": {"name": "r²SCAN+rVV10, with Löwdin's projections of the states", "program": "our DFT code", "known_error": "In our tests on 61 crystals, our DFT code and VASP agreed within 0.05 eV on a centre and 1 point on a share nine times in ten, but another choice of orbitals often changes a share by 10 to 60% of itself, and typically moves a centre by 0.1 eV, or by 0.3 for an early metal's d and 0.7 for a metal's p."}, "notes": ["Our DFT code projects the states on free atoms' orbitals, made orthogonal by Löwdin's method, and our own script averages over energy, so counts and shares are approximate.", "A shell's centre is the mean energy of the middle 80% of its filled states, over all its element's atoms, and its marks are the means around their 10% and 90% points. Its count includes its share of the bonds, so a formally empty shell has one too.", "Energies are from the valence-band top, and states are counted down to −17 eV. A shell may have gaps between its marks, so its centre is a mean and needn't be a level. Weight in a distant band can pull a mark far out, and the centre too.", "The shares of the highest filled and the lowest empty state are means over any states that are degenerate with them. Those within 0.3 eV can differ, since a flatter band nearby can outweigh that state.", "The rest of the states lies in shells that aren't named, such as most elements' outer s, or in no orbital, as between the atoms. Most metals' empty p shells aren't projected on, so their neighbours' counts and shares take in part of that weight.", "The d shell of Nd is wide enough to take in part of the neighbours' states, so its weight in the filled states can be too high.", "These states are calculated without spin–orbit coupling, which would split Te 5p.", "The remaining notes are on the crystal's structure and ground state.", "Nd is calculated as trivalent, with its 4f electrons held in the core, so their moment and levels are left out. Its PAW file is pslibrary's, regenerated with an added f projector that was set by agreement with VASP.", "Without spin–orbit coupling, a narrow gap in r²SCAN+rVV10 of a compound of Sb, Te, Hg or Tl can be too wide as well as too narrow.", "The ground state's values with spin–orbit coupling are our DFT code's without it, plus the changes that VASP finds in r²SCAN, since our DFT code can't add it with our PAW files that hold 4f electrons in the core."], "values": {"filled_shells": {"K 3p": {"electrons_per_atom": 6.0, "centre_eV": -14.58, "lower_mark_eV": -14.6, "upper_mark_eV": -14.5}, "Nd 5d": {"electrons_per_atom": 2.0, "centre_eV": null, "lower_mark_eV": null, "upper_mark_eV": -1.3}, "Te 5s": {"electrons_per_atom": 1.8, "centre_eV": -11.34, "lower_mark_eV": -12.7, "upper_mark_eV": -9.1}, "Te 5p": {"electrons_per_atom": 4.4, "centre_eV": -2.87, "lower_mark_eV": -5.0, "upper_mark_eV": -1.3}}, "shares_within_0.3_eV_of_the_valence_band_top_percent": {"Te 5p": 85, "Nd 5d": 13, "the rest": 1}, "shares_within_0.3_eV_of_the_conduction_band_bottom_percent": {"Te 5p": 62, "Nd 5d": 23, "Te 5s": 7, "the rest": 7}, "shares_of_the_highest_filled_state_percent": {"Te 5p": 86, "Nd 5d": 14, "the rest": 1}, "shares_of_the_lowest_empty_state_percent": {"Te 5p": 59, "Nd 5d": 25, "Te 5s": 10, "the rest": 6}}, "structure": {"origin_choice": 2, "cell": {"a": 6.921, "c": 8.686}, "sites": [["K", "2a", 0.25, 0.25, 0], ["Nd", "2b", 0.25, 0.25, 0.5], ["Te", "8m", 0.1073, 0.8927, 0.2807]], "relaxed_in": "r²SCAN+rVV10", "starting_structure": "a measured one from the Crystallography Open Database"}, "ground_state": {"method": "r²SCAN+rVV10", "program": "our DFT code", "energy_above_hull_meV_per_atom": 0, "magnetic_order_without_4f_moments": "none"}, "notes_on_the_results": {"notes": ["Part of Nd 5d lies far down, among the s bands, which pull its lower mark down to −9.3 eV, and can pull its centre too, which comes out at −3.14 eV, so neither is given as a value.", "The highest energy at which K 3p holds most of the states is −14.50 eV, and the next band begins 1.30 eV above that."]}, "run_times": {"this_property": ["Our DFT code, r²SCAN+rVV10 single point with density of states (12 atoms, 100 k-points, 448-point k-mesh for the density of states): 33 s on 16 vCPUs (AMD EPYC)."]}}